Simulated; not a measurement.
{"formula": "Zn4OS3", "space_group": "P-43m", "property": "pair of antisites", "of": {"defect": "O and S on each other's sites", "charge": 0}, "method": {"name": "r²SCAN supercell, relaxed in a fixed cell", "program": "dft", "known_error": "It wasn't checked against measurement; in our tests larger cells changed it by up to 0.52 eV, and may change it by more where the two atoms aren't neighbours or leave their sites."}, "notes": ["Two nearby atoms of unlike elements, from among O and S, were exchanged in a supercell of 64 atoms that repeats every 10.4 Å, and all atoms were relaxed in the fixed cell.", "Only the neutral defect was calculated, though in a crystal with a gap a charged one may cost less.", "The remaining notes are on the crystal's structure and ground state.", "The gap of an oxide of Zn, Cd, In or tetravalent Sn in r²SCAN is often half the real one."], "caution": "Some of these results are doubtful; see the notes after them.", "structure": {"cell": {"a": 5.178}, "sites": [["Zn", "4e", 0.2276, 0.2276, 0.2276], ["O", "1a", 0, 0, 0], ["S", "3c", 0, 0.5, 0.5]], "relaxed_in": "r²SCAN", "starting_structure": "a calculated one from the Open Quantum Materials Database"}, "values": {"energy_to_exchange_two_nearby_atoms_eV": -0.3}, "ground_state": {"method": "r²SCAN", "program": "dft", "energy_above_hull_meV_per_atom": 79, "magnetic_order": "none"}, "notes_on_the_results": {"notes": ["The pair is O–S (3.66 Å), whose exchange takes −0.30 eV. Since that is below zero, the crystal is lower with some atoms exchanged than in this order.", "The mean distance to the atoms that were nearest to each site goes from 2.04 to 2.34 Å with S on O's site (4 Zn) and from 2.32 to 2.03 Å with O on S's site (4 Zn). The distances that shorten by 0.4 Å or more, to under 3.6 Å, are 2 Zn–Zn from 3.68 to 3.24 Å, 1 Zn–Zn from 3.99 to 3.36 Å and 1 Zn–Zn from 3.99 to 3.52 Å.", "The crystal's gap in r²SCAN is 1.54 eV, and the swap leaves no level deep in it, and no free electrons or holes.", "A learned potential (PET-OMat) gave DFT its first guess, and found no other low minimum by pushing the atoms around this pair, leaving aside any in which it goes back. The relaxation kept any symmetry that the pair has, which may be all that stops its atoms from going back."]}, "run_times": {"this_property": ["The learned potential PET-OMat, relaxations of a supercell with an antisite pair (64 atoms, 1 defect position): 41 s on 16 vCPUs (AMD EPYC).", "r²SCAN relaxation in a fixed cell, 2 runs (64 atoms, 2×2×2 k-mesh): 17 s (3 steps) and 22 s (5 steps) on 16 vCPUs (AMD EPYC).", "r²SCAN single point, 3 runs (64 atoms): from 17 s (2×2×2 k-mesh, spin-polarised) to 32 s (3×3×3 k-mesh) on 16 vCPUs (AMD EPYC), summing to 77 s.", "r²SCAN single point, 2 runs (8 atoms): 4 s (4×4×4 k-mesh) and 6 s (6×6×6 k-mesh) on 4 vCPUs.", "Together these used 43 vCPU-minutes.", "Its runs, timed or not, include those on the perfect crystal."]}}